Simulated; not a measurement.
{"formula": "BaCuOsO5", "space_group": "C2/c", "property": "orbital make-up of the electronic states", "method": {"name": "r²SCAN+U (U = 3 eV on Cu), with Löwdin's projections of the states", "program": "our DFT code", "known_error": "In our tests on eleven compounds of Cr to Ni, VASP's U, which acts on other orbitals than our DFT code's, gave the d states 1 to 9 points more of the valence edge, in one made the lowest empty state another band's, and moved the d states' centre up by up to 0.4 eV and the anion's p down by up to 0.6 in the five where those were compared, while another choice of orbitals often changes a share by 10 to 60% of itself."}, "notes": ["Our DFT code projects the states on free atoms' orbitals, made orthogonal by Löwdin's method, and our own script averages over energy, so counts and shares are approximate.", "A shell's centre is the mean energy of the middle 80% of its filled states, over all its element's atoms, and its marks are the means around their 10% and 90% points. Its count includes its share of the bonds, so a formally empty shell has one too.", "What a shell has below the lowest energy that is counted, as in the 2s bands of N, O and F, is left out, so its count can be short.", "Energies are from the Fermi level, and states are counted down to −12 eV, or −17 for Ba 5p. A shell may have gaps between its marks, so its centre is a mean and needn't be a level. Weight in a distant band can pull a mark far out, and the centre too.", "The U lowers the filled states of the shell that it acts on and raises the empty ones, so these figures depend on its size.", "Densities of states are of both spins, and are converged to about 5%, except beside narrow peaks and in dips. Those at the Fermi level are averaged over about 0.1 eV, so beside a steep edge they take in its tail.", "The rest of the states lies in shells that aren't named, such as most elements' outer s, or in no orbital, as between the atoms. Most metals' empty p shells aren't projected on, so their neighbours' counts and shares take in part of that weight.", "The empty d shell of Ba is projected on for the shares, and not for the counts.", "The d shell of Ba is wide enough to take in part of the neighbours' states, so its weight at the Fermi level can be too high.", "These states are calculated without spin–orbit coupling, which would split Ba 5p and Os 5d.", "The remaining notes are on the crystal's structure and ground state.", "r²SCAN+U can choose the wrong magnetic order, or give one to a crystal that really has none."], "caution": "The crystal's structure or ground state is in some doubt; see the notes after the results.", "values": {"filled_shells": {"Ba 5p": {"electrons_per_atom": 5.9, "centre_eV": -11.72, "lower_mark_eV": -11.9, "upper_mark_eV": -10.0}, "Cu 3d": {"electrons_per_atom": 9.6, "centre_eV": -2.36, "lower_mark_eV": -4.5, "upper_mark_eV": -1.0}, "Os 5d": {"electrons_per_atom": 5.0, "centre_eV": -5.98, "lower_mark_eV": -8.1, "upper_mark_eV": -1.2}, "O 2p": {"electrons_per_atom": 5.0, "centre_eV": -4.16, "lower_mark_eV": -7.3, "upper_mark_eV": -1.5}}, "states_at_the_fermi_level_per_eV_per_atom": 0.22, "mean_states_per_eV_per_atom_in_ranges_from_the_fermi_level": {"−1.5 to 0 eV": 0.48, "−0.3 to 0 eV": 0.31, "0 to 0.3 eV": 0.37, "0 to 1.5 eV": 0.42}, "shares_at_the_fermi_level_percent": {"O 2p": 44, "Os 5d": 41, "Cu 3d": 9, "Ba 5d": 2, "the rest": 4}, "states_at_the_fermi_level_per_eV_per_atom_of_its_element": {"Ba 5d": 0.038, "Cu 3d": 0.15, "Os 5d": 0.7, "O 2p": 0.15}}, "structure": {"cell": {"a": 6.621, "b": 9.526, "c": 7.311, "beta": 107.98}, "sites": [["Ba", "4e", 0, 0.3395, 0.25], ["Cu", "4e", 0, 0.6859, 0.25], ["Os", "4a", 0, 0, 0], ["O", "4e", 0, 0.0527, 0.25], ["O", "8f", 0.0888, 0.1815, 0.585], ["O", "8f", 0.2144, 0.4395, 0.9371]], "relaxed_in": "r²SCAN+U (U = 3 eV on Cu)", "starting_structure": "a calculated one from the Alexandria database"}, "ground_state": {"method": "r²SCAN+U", "program": "our DFT code", "energy_above_hull_meV_per_atom": 51, "magnetic_order": "antiferromagnetic"}, "notes_on_the_results": {"notes": ["Within 1.5 eV of the Fermi level the density of states, per eV and atom and averaged over about 0.1 eV, is highest (0.90) at −1.25 eV. It stays above half of that from −2.23 to −0.78 eV, which reaches beyond those 1.5 eV. Within 1.5 eV of the Fermi level it is lowest (0.002) at the upper end of that range.", "The remaining notes are on the crystal's structure and ground state.", "The crystal comes out as a metal with its U, which suits insulators: a U favours moments, and an order of charges or orbitals that would open a gap can be missed.", "Spin–orbit coupling takes the ground state's density of states at the Fermi level from 0.22 to 0.34 per eV per atom."]}, "run_times": {"this_property": ["Our DFT code, r²SCAN+U single point with density of states, 2 runs (32 atoms, 120 k-points, 770-point k-mesh for the density of states, spin-polarised): 4.9 to 5.9 min each on 16 vCPUs (Intel Xeon).", "Of these, the runs added for the analysis of the shells (methods run: r²SCAN+U) used 94 vCPU-minutes.", "Of these, the runs added for the analysis of the Fermi level (methods run: r²SCAN+U) used 79 vCPU-minutes.", "A calculation may also rest on runs that weren't added for it."]}}